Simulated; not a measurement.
{"formula": "SrZn2WN4", "space_group": "I-42m", "property": "piezoelectric response", "method": {"name": "r²SCAN, from the Berry phases and stresses of strained cells, the Born charges and the vibrations at Γ, at 0 K", "program": "dft", "known_error": "In our tests of r²SCAN on three crystals like wurtzite, d₃₃ was 2 to 20% from the measured one, and a soft crystal's coefficients, or those whose electrons' and atoms' parts largely cancel, can be much further off."}, "notes": ["The coefficients are the independent ones of one domain, in Voigt's notation, with x along a and y in the plane of a and b. e is for a held strain, and d for a free crystal. Both change sign in the inverted crystal.", "The values leave out spin–orbit coupling.", "The remaining notes are on the crystal's structure and ground state.", "The gap in r²SCAN is typically 20 to 30% too narrow, by our tests."], "caution": "Some of these results are doubtful; see the notes after them.", "structure": {"cell": {"a": 5.345, "c": 7.589}, "sites": [["Sr", "2a", 0, 0, 0], ["Zn", "4d", 0, 0.5, 0.25], ["W", "2b", 0, 0, 0.5], ["N", "8i", 0.1998, 0.1998, 0.3548]], "relaxed_in": "r²SCAN", "starting_structure": "a calculated one from the Alexandria database"}, "values": {"largest_longitudinal_e_C_per_m2": 0.33, "largest_longitudinal_d_pC_per_N": 2.9, "largest_shear_d_pC_per_N": 7.1, "size_of_hydrostatic_d_pC_per_N": 0.0, "largest_longitudinal_g_mV_m_per_N": 21.5, "largest_thickness_coupling_k2_percent": 0.4, "largest_shear_thickness_coupling_k2_percent": 1.2, "largest_clamped_film_e31f_C_per_m2": 0.42, "largest_harvesting_figure_GPa": 1.3, "e_C_per_m2": {"e14": -0.24, "e36": -0.38}, "d_pC_per_N": {"d14": -3.9, "d36": -7.1}, "elastic_constants_GPa": {"C11": 239, "C12": 108, "C13": 99.4, "C33": 104, "C44": 60.7, "C66": 53.6}}, "ground_state": {"method": "r²SCAN", "program": "dft", "energy_above_hull_meV_per_atom": 65, "magnetic_order": "none"}, "notes_on_the_results": {"notes": ["The longitudinal e is largest in size along (x, y, z) = (0.58, 0.58, 0.58), at −0.33 C/m². Of that, +1.24 comes from the electrons with the atoms held, and −1.57 from the atoms' shifts.", "A plate's most nearly longitudinal thickness vibration has a coupling k² of up to 0.4%, with the plate's normal along (x, y, z) = (0.56, 0.56, 0.62). Along it, the static permittivity with the cell held is 15.2, and the stiffness against stretching is 206 GPa. A shear thickness vibration's k² is up to 1.2%, with the normal along (x, y, z) = (0.75, 0.00, 0.67). Its motion is along (x, y, z) = (0.00, 1.00, 0.00), with an e of 0.31 C/m² in size and a stiffness at zero field of 56.7 GPa. The static permittivity along that normal is 15.6.", "In a film that its substrate holds in the plane, the transverse coefficient e₃₁,f, which is the charge on its faces for a stretch in the plane, is up to 0.42 C/m² in size, with the film's normal along (x, y, z) = (0.52, 0.52, 0.69). With that normal, e₃₁,f is +0.42 C/m² for a stretch along (x, y, z) = (0.71, −0.71, 0.00), against +0.22 for one across that. Of the +0.42, −1.44 comes from the electrons with the atoms held, and +1.86 from the atoms' shifts. The harvesting figure e₃₁,f²/ε is up to 1.3 GPa, with the normal along (x, y, z) = (0.53, 0.53, 0.66), where the film's relative permittivity is 15.6.", "In size, the largest longitudinal d is 2.9 pC/N, along (x, y, z) = (0.58, 0.58, 0.58). The largest voltage coefficient g of a plate with electrodes on its faces, which is d over the free crystal's permittivity, both along its normal, is 21.5 mV m/N, along (x, y, z) = (0.60, 0.60, 0.53). The largest shear coefficient of any cut is 7.1 pC/N in size, with the field along c, and the shear in the plane normal to the field. The crystal isn't polar, so an equal pressure on all sides gives no polarisation.", "The electrons' and the atoms' parts largely cancel, so e and the figures that follow from it are rough."]}, "run_times": {"this_property": ["r²SCAN DFPT Γ-point phonons, permittivity and Born charges with their ground state (8 atoms, 5×5×5 k-mesh, further k-points of its own for the field's response): 29 s on 16 vCPUs (Intel Xeon).", "r²SCAN single point with Berry-phase polarisation, 5 runs (8 atoms, 5×5×5 k-mesh): 13 to 18 s each on 4 vCPUs (Intel Xeon), summing to 79 s.", "Together these used 13 vCPU-minutes."]}}